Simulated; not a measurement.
{"formula": "AgMg2NpO6", "space_group": "R3", "property": "refractive index and optical absorption", "method": {"name": "r²SCAN with spin–orbit coupling, by independent particles, with the shift that would give HSE06's gap without the coupling, and without excitons, local fields or phonons", "program": "dft", "known_error": "In our tests it missed 15 measured gaps of compounds of Tl, Pb or Bi by 0.4 eV on average, mostly too low, and eight refractive indices were 4% too high."}, "notes": ["Each transition is smeared by 0.1 eV, which limits how well an onset is placed.", "The remaining notes are on the crystal's structure and ground state.", "Where empty 5f levels set the gap, that in r²SCAN can be far narrower than a hybrid functional's, and we haven't tested it against measurement.", "With spin–orbit coupling a gap in r²SCAN is usually too narrow, so it needn't be nearer the real one than the gap without."], "caution": "Some of these results are doubtful; see the notes after them.", "structure": {"cell": {"a": 5.402, "c": 14.611}, "sites": [["Ag", "3a", 0, 0, 0], ["Mg", "3a", 0, 0, 0.2087], ["Mg", "3a", 0, 0, 0.7267], ["Np", "3a", 0, 0, 0.5223], ["O", "9b", 0.0049, 0.3406, 0.7898], ["O", "9b", 0.0764, 0.7155, 0.2781]], "relaxed_in": "r²SCAN", "starting_structure": "a calculated one from the Alexandria database"}, "values": {"refractive_index_at_long_wavelengths": 2.47, "electronic_permittivity": 6.1, "refractive_index_at_589_nm": 2.61, "refractive_index_at_589_nm_by_polarisation": {"across c": 2.41, "along c": 2.96}, "birefringence_at_long_wavelengths": 0.03, "birefringence_at_589_nm": 0.552, "abbe_number": null, "onset_of_direct_absorption_at_1_per_μm_eV": 1.88, "onset_above_band_gap_eV": 0.05, "onset_of_direct_absorption_at_10_per_μm_eV": 1.89, "direct_absorption_at_589_nm_per_μm": 33, "efficiency_of_an_ideal_solar_cell_0.5_μm_thick_by_direct_absorption_percent": 21.7}, "ground_state": {"method": "r²SCAN", "program": "dft", "energy_above_hull_meV_per_atom": 93, "magnetic_order": "none"}, "notes_on_the_results": {"notes": ["Every transition is moved up by 1.40 eV, which without the coupling would make the least direct gap 2.07 eV, as in HSE06. The coupling narrows r²SCAN's least direct gap by 0.19 eV, to 0.48 eV, which the shift makes 1.88 eV. It narrows r²SCAN's band gap by 0.17 eV, and the same change turns the 2.00 eV in HSE06 into 1.83 eV.", "The absorption at 589 nm is rough: near that height above the edge, a sum on this k-mesh without the coupling can give over three times the converged absorption. The absorption that is given below without the coupling is the converged one.", "Up to 9 eV, the mean ε₂, smoothed by 0.1 eV, has peaks of 7.4 at 2.1 eV, 7.4 at 3.2 eV, 4.5 at 4.7 eV and 3.9 at 7.2 eV.", "Light of 589 nm lies above the direct gap, so the index there is the real part of a complex one, which we haven't tested and which can change fast with the wavelength. The mean index doesn't rise from 656 nm to 486, where it is 3.60 and 2.19, so it has no Abbe number.", "Sunlight (AM1.5G) offers 18.7 mA/cm² above the band gap of 1.83 eV, of which a film 500 nm thick on a mirror, with no reflection at its front, absorbs 15.4. With only the radiative loss of a perfect absorber with that gap, a film's efficiency would be 21.7%. That is as uncertain as the absorption near the edge.", "Without the coupling, by the same functional and shift, absorption would reach 1 per μm at 2.07 eV, which is 0.07 eV above its band gap of 2.00 eV; at 589 nm the absorption would be 21 per μm and the index 3.11; a film's efficiency would be 16.9%.", "With an empty 5f shell, the real absorption can begin far under HSE06's gap. UO₃'s begins about 1 eV under it (Wei et al., Chem. Sci. 16, 6744, 2025), and uranyl salts absorb from 2.5 eV (Skrodzki et al., Sci. Rep. 8, 11629, 2018), though our HSE06 gives UO₂F₂ a gap of 5.0 eV. The shift exceeds the unshifted direct gap with the coupling, so the strength of the absorption near the edge is uncertain. The coupling could be strong enough here to have inverted the bands, which this crystal's symmetry wouldn't show. If it has, this isn't an ordinary insulator's spectrum. r²SCAN misplaces the f levels of Np, so the transitions from or to them are unreliable.", "HSE06's own gap with the coupling is 1.70 eV, where this spectrum takes 1.83."]}, "run_times": {"this_property": ["r²SCAN single point (10 atoms, 98 k-points): 9 s on 4 vCPUs (Intel Xeon).", "HSE06 single point with band energies (10 atoms, 5×5×5 k-mesh, bands at 4 k-points): 61 s on 16 vCPUs (Intel Xeon).", "r²SCAN+SOC single point with band energies (10 atoms, 5×5×5 k-mesh, with a search for the band edges over many further k-points): 41 s on 16 vCPUs (AMD EPYC).", "r²SCAN+SOC ground state and band symmetries (10 atoms, 6×6×6 k-mesh): 30 s on 16 vCPUs (Intel Xeon).", "r²SCAN+SOC single point with independent-particle optics (10 atoms, 7×7×7 k-mesh, 21×21×21 k-mesh for the optics, 82 empty bands): 28 min on 32 vCPUs (Intel Xeon).", "r²SCAN single point with independent-particle optics (10 atoms, 7×7×7 k-mesh, 21×21×21 k-mesh for the optics, 41 empty bands): 4.4 min on 16 vCPUs (Intel Xeon).", "r²SCAN single point with independent-particle optics (10 atoms, 320 k-points, 41 empty bands, k·p interpolation between the k-points): 6.0 min on 4 vCPUs (Intel Xeon).", "Together these used 17 vCPU-hours."]}}